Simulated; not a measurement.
{"formula": "Pb3Zn3(TeO6)(PO4)2", "space_group": "P321", "property": "lattice thermal conductivity", "of": {"temperature_K": 300}, "method": {"name": "the phonons' Boltzmann equation with three-phonon, four-phonon and isotope scattering, and wave-like tunnelling between branches, on forces from r²SCAN", "program": "The DFT code, phono3py 4.13 and FourPhonon 1.3, with our own scripts for the force constants", "known_error": "In our tests near 300 K, some in PBEsol, crystals that were too anharmonic for this method or had imaginary modes came out at 0.3 to 4 times the measured value."}, "notes": ["Wavevectors q are in the reciprocal axes of the conventional cell.", "The vibrations are calculated without spin–orbit coupling, which can shift them with such heavy atoms.", "The remaining notes are on the crystal's structure and ground state.", "The gap in r²SCAN is typically 20 to 30% too narrow, by our tests.", "With spin–orbit coupling a gap in r²SCAN is usually too narrow, so it needn't be nearer the real one than the gap without."], "caution": "Some of these results are doubtful; see the notes after them.", "structure": {"cell": {"a": 8.402, "c": 5.195}, "sites": [["Pb", "3e", 0.4063, 0, 0], ["Zn", "3f", 0.7506, 0, 0.5], ["P", "2d", "1/3", "2/3", 0.4526], ["Te", "1a", 0, 0, 0], ["O", "2d", "1/3", "2/3", 0.7458], ["O", "6g", 0.0923, 0.2165, 0.7883], ["O", "6g", 0.2007, 0.7269, 0.3382]], "relaxed_in": "r²SCAN", "starting_structure": "a measured one from the Crystallography Open Database"}, "values": {"conductivity_W_per_m_K": null}, "ground_state": {"method": "r²SCAN", "program": "dft", "energy_above_hull_meV_per_atom": 0, "magnetic_order": "none"}, "notes_on_the_results": {"notes": ["The conductivity isn't settled, since the calculation gives its phonons a mean width of 10.9% of their frequencies, which is too wide for the method, whose limit is 8%. That width may be the method's error, since the crystal has stiff bonds, with phonons up to 1101 cm⁻¹, and where such bonds swing, as in a molecular ion, this method can overstate four-phonon scattering. Without four-phonon scattering, whose calculated rates are unsure once they are so high, the mean width would be 6.0%. The fitted force constants give no imaginary phonon.", "The solution itself came to 0.69 W/(m K), as a mean over directions. That and the figures below may be far off, and count as no values. In our tests, crystals that were too anharmonic mostly came out at 0.4 to 0.9 times their measured conductivities, but CuI at 4 times. The force constants were fitted to the forces in 62 randomly displaced supercells, with Born charges found by perturbation theory with r²SCAN.", "By direction, the solution came to 0.61 W/(m K) in the plane of a and b, and 0.86 along c.", "The heat capacity is 2.22 MJ/(m³ K). In displacements as large as classical thermal motion's, the cubic forces are 14% of the harmonic ones. The strongest bonds set that figure, which says little of a loosely held atom. Over all the modes, most of which carry little heat, the phonons' widths are on average 10.9% of their frequencies, and would be 6.0% without four-phonon scattering. Four-phonon collisions make 27% of the scattering of those that carry the heat.", "Half of the heat is carried by phonons below 36 cm⁻¹, and nine tenths below 472, in a spectrum that reaches 1101 and whose widest gap runs from 734 to 947. Half is carried by free paths of over 1.7 nm, in modes that hold 0.95% of the heat capacity. Half is carried by phonons that are faster than 1.6 km/s, and half by those that live longer than 1.6 ps. These medians follow whichever modes still carry the heat, so more scattering can raise them.", "By frequency, in steps of 100 cm⁻¹ from zero, the shares of the heat are 63, 13, 8, 5, 1 and 6%, with 3% above 600. By branch, counted from the lowest at each wavevector, the first 6 carry 14, 28, 13, 1, 1 and 1%, and the other 63 together 42%.", "These are the 8 modes with the largest shares of the heat on this mesh of 225 wavevectors, each with its number of equivalent wavevectors, its frequency, speed and lifetime, and their joint share: branch 3 at q = (0, 0, 1/9), ×2, 33 cm⁻¹, 4.4 km/s, 6.1 ps, 7.3%; branch 2 at q = (0, 1/5, 1/9), ×6, 25 cm⁻¹, 2.0 km/s, 7.6 ps, 5.8%; branch 1 at q = (1/5, 0, 0), ×6, 20 cm⁻¹, 1.9 km/s, 7.1 ps, 5.7%; branch 2 at q = (0, 0, 1/9), ×2, 16 cm⁻¹, 2.2 km/s, 18 ps, 5.5%; branch 3 at q = (1/5, 0, 0), ×6, 36 cm⁻¹, 3.0 km/s, 2.1 ps, 4.3%; branch 2 at q = (1/5, 0, 1/9), ×6, 25 cm⁻¹, 1.9 km/s, 5.9 ps, 4.1%; branch 2 at q = (1/5, 0, 0), ×6, 21 cm⁻¹, 2.1 km/s, 4.1 ps, 4.0%; branch 1 at q = (0, 1/5, 1/9), ×6, 24 cm⁻¹, 1.8 km/s, 6.0 ps, 3.4%. The modes nearest Γ also stand for the longer waves that the mesh misses, so their shares, and those of the lowest frequencies, depend on the mesh. The four-phonon rates are sampled at random, so the lifetime and share of a mode that is scattered mostly that way can be far off.", "It would be 21% higher without four-phonon scattering, the same with one isotope of each element, and the same by relaxation times. Tunnelling between modes gives 58% of it, or 0.40 W/(m K), which is left out of the shares of the heat above. Our own correction for the longest sound waves, which phono3py's mesh samples poorly, gives 7% of the conductivity. In grains of 100 nm, whose walls scatter every phonon, it is 0.67 W/(m K), or 97% as much. That includes 0.40 W/(m K) of tunnelling, which was calculated again with the walls' scattering added to the modes' widths. Of the heat in those grains, tunnelling aside, half is carried below 45 cm⁻¹ and nine tenths below 512, and the lowest three branches carry 51%. With tunnelling, the conductivity within such a grain is 0.60 W/(m K) along a, 0.60 along b and 0.82 along c. Tunnelling isn't calculated again for the mean values without four-phonon scattering and with one isotope of each element, but is held at 0.40 W/(m K).", "By the fitted force constants, the lowest optical mode at Γ is 43 cm⁻¹, moving the atoms mostly perpendicular to c, with 78% of its kinetic energy on Pb and 13% on O; and the lowest mode of the waves that double the cell, at M, is 31 cm⁻¹, with 81% of its kinetic energy on Pb. Under 40 cm⁻¹ the fit can be off by tens of cm⁻¹, and can hide a weak instability. A mode can be low because its atoms are heavy, so these shares needn't show which atom is held most loosely.", "At 300 K its phonons are strongly damped. Heat then also shifts their frequencies, which is left out, and can change the value by a third or more. The widths and the four-phonon share may be too high, and the conductivity too low, since the crystal has stiff bonds, with phonons up to 1101 cm⁻¹, and where such bonds swing, as in a molecular ion, this method can overstate four-phonon scattering.", "A separate calculation of its harmonic spectrum, by frozen waves, found no imaginary mode at its own wavevectors."]}, "run_times": {"this_property": ["Drawing of randomly displaced supercells: 3 s on 4 vCPUs (AMD EPYC).", "r²SCAN single point, 64 runs: from 9 s (69 atoms, 4 k-points) to 59 s (115 atoms, 2×2×2 k-mesh) on 16 vCPUs (AMD EPYC), summing to 20 min.", "r²SCAN single point, 2 runs (92 atoms, 2 k-points): 34 to 37 s each on 4 vCPUs (AMD EPYC).", "r²SCAN DFPT permittivity and Born charges with their ground state (23 atoms, 36 k-points, further k-points of its own for the field's response): 23 s on 16 vCPUs (AMD EPYC).", "phono3py and FourPhonon, phonon Boltzmann transport with three-phonon scattering and randomly sampled four-phonon processes, after a fit of force constants to given forces (23 atoms, 225 three-phonon q-points): 3.4 min on 16 vCPUs (AMD EPYC).", "Together these used 6.4 vCPU-hours."]}}